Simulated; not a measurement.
{"formula": "PtAs2", "space_group": "Pa-3", "property": "the elastic constants, and the bulk, shear and Young's moduli", "method": {"name": "small strains, starting from the crystal as relaxed in revPBE", "program": "our DFT code", "run_in": "revPBE", "as_run": ["Our DFT code strained the relaxed crystal, in revPBE."], "in_general": "The cell is strained slightly along each independent direction, its atoms are relaxed, and the elastic constants are read from the stresses, in the ground state's own method and magnetic order. The moduli are Hill's means for a dense polycrystal at 0 K. They say how a perfect crystal gives at first, and nothing of when it yields or breaks. Our DFT code, VASP or ABINIT gives the forces and stresses, and our own scripts fit the constants to them. Outside our DFT code they also relax the atoms, and they correct VASP's stress for its cutoff."}, "notes": ["Our DFT code strained the relaxed crystal, in revPBE."], "structure": {"cell": {"a": 6.084}, "sites": [["Pt", "4a", 0, 0, 0], ["As", "8c", 0.3835, 0.3835, 0.3835]], "relaxed_in": "revPBE", "starting_structure": "a measured one from the Crystallography Open Database"}, "values": {"bulk_modulus_in_GPa": 130, "shear_modulus_in_GPa": 81, "Young's_modulus_in_GPa": 201}, "notes_on_the_results": {"notes": ["Elastic constants in GPa (atoms relaxed under strains of about 2%): C₁₁ = 279, C₁₂ = 55.2, C₄₄ = 65.0.", "A polycrystal, by Hill's mean: bulk modulus 130 GPa, shear modulus 80.9 GPa, Young's modulus 201 GPa, Poisson's ratio 0.24."]}, "run_times": {"this_calculation": ["Our DFT code, revPBE relaxation in a fixed cell for the elastic constants, 2 runs (12 atoms, 11×11×11 k-mesh, 4 steps): 2.0 to 3.4 min each on 16 vCPUs (Intel Xeon)."]}}